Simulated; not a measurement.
{"formula": "Ba2Pt2Sn", "space_group": "Immm", "property": "orbital make-up of the electronic states", "method": {"name": "r²SCAN, with Löwdin's projections of the states", "program": "our DFT code", "known_error": "In our tests on 61 crystals, our DFT code and VASP agreed within 0.05 eV on a centre and 1 point on a share nine times in ten, but another choice of orbitals often changes a share by 10 to 60% of itself, and typically moves a centre by 0.1 eV, or by 0.3 for an early metal's d and 0.7 for a metal's p."}, "notes": ["Our DFT code projects the states on free atoms' orbitals, made orthogonal by Löwdin's method, and our own script averages over energy, so counts and shares are approximate.", "A shell's centre is the mean energy of the middle 80% of its filled states, over all its element's atoms, and its marks are the means around their 10% and 90% points. Its count includes its share of the bonds, so a formally empty shell has one too.", "Energies are from the Fermi level, and states are counted down to −12 eV, or −17 for Ba 5p, Sn 5s and Sn 5p. A shell may have gaps between its marks, so its centre is a mean and needn't be a level. Weight in a distant band can pull a mark far out, and the centre too.", "Densities of states are of both spins, and are converged to about 5%, except beside narrow peaks and in dips. Those at the Fermi level are averaged over about 0.1 eV, so beside a steep edge they take in its tail.", "The rest of the states lies in shells that aren't named, such as most elements' outer s, or in no orbital, as between the atoms. Most metals' empty p shells aren't projected on, so their neighbours' counts and shares take in part of that weight.", "The empty d shell of Ba is projected on for the shares, and not for the counts.", "The d shell of Ba is wide enough to take in part of the neighbours' states, so its weight at the Fermi level can be too high.", "These states are calculated without spin–orbit coupling, which would split Ba 5p, Pt 5d and Sn 5p."], "structure": {"cell": {"a": 4.64, "b": 5.922, "c": 10.047}, "sites": [["Ba", "4i", 0, 0, 0.3018], ["Pt", "4g", 0, 0.2615, 0], ["Sn", "2b", 0, 0.5, 0.5]], "relaxed_in": "r²SCAN", "starting_structure": "a calculated one from the Alexandria database"}, "values": {"filled_shells": {"Ba 5p": {"electrons_per_atom": 6.0, "centre_eV": -13.73, "lower_mark_eV": -14.2, "upper_mark_eV": -13.2}, "Pt 5d": {"electrons_per_atom": 9.3, "centre_eV": -2.82, "lower_mark_eV": -4.0, "upper_mark_eV": -1.6}, "Sn 5s": {"electrons_per_atom": 1.6, "centre_eV": -7.3, "lower_mark_eV": -8.3, "upper_mark_eV": -1.9}, "Sn 5p": {"electrons_per_atom": 3.4, "centre_eV": -2.39, "lower_mark_eV": -5.6, "upper_mark_eV": -0.3}}, "states_at_the_fermi_level_per_eV_per_atom": 0.52, "mean_states_per_eV_per_atom_in_ranges_from_the_fermi_level": {"−1.5 to 0 eV": 0.52, "−0.3 to 0 eV": 0.51, "0 to 0.3 eV": 0.54, "0 to 1.5 eV": 0.53}, "shares_at_the_fermi_level_percent": {"Sn 5p": 33, "Ba 5d": 29, "Pt 5d": 22, "Sn 5s": 2, "the rest": 14}, "states_at_the_fermi_level_per_eV_per_atom_of_its_element": {"Ba 5d": 0.37, "Pt 5d": 0.29, "Sn 5s": 0.052, "Sn 5p": 0.87}}, "ground_state": {"method": "r²SCAN", "program": "our DFT code", "energy_above_hull_meV_per_atom": 83, "magnetic_order": "none"}, "notes_on_the_results": {"notes": ["Within 1.5 eV of the Fermi level the density of states, per eV and atom and averaged over about 0.1 eV, is highest (0.88) at +1.25 eV. Within 1.5 eV of the Fermi level it is lowest (0.31) at +0.80 eV."]}, "run_times": {"this_property": ["Our DFT code, r²SCAN single point with density of states, 2 runs (5 atoms, 9×9×9 k-mesh, 16×16×16 k-mesh for the density of states): 16 to 26 s each on 16 vCPUs.", "Of these, the runs added for the analysis of the shells (methods run: r²SCAN) used 6.9 vCPU-minutes.", "Of these, the runs added for the analysis of the Fermi level (methods run: r²SCAN) used 4.3 vCPU-minutes.", "A calculation may also rest on runs that weren't added for it."]}}